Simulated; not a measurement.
{"material": "La on O-terminated diamond(111)", "family": "contacts to diamond", "design": {"semiconductor": "diamond", "face": "(111)", "contact": "La", "termination": "O"}, "name": "La on O-terminated diamond(111)", "semiconductor": "diamond", "semiconductor_face": "(111)", "contact": "La", "contact_structure": "fcc", "contact_space_group": "Fm-3m", "spin": "none, so any magnetic order is left out", "terminating_element": "O", "segregated_element": null, "method": "Periodic cells of alternating semiconductor and contact, each with two interfaces and its own orientation of the contact, which takes the strain. The learned potential PET-MAD chose each cell's endings and arrangement. Our DFT code then relaxed all but the semiconductor's middle in r²SCAN (PAW, 480 eV). A barrier joins r²SCAN's Fermi level to the bulk's HSE06 band edges through the electrostatic potential in that middle, with spin–orbit coupling in the valence edge. It and the interface energy are means of the cell's two interfaces. The interface energy is against the bulk semiconductor and the strained contact, whose strain energy is the learned potential's, at the chemical potentials given, which are in the middle of any range that is left free, and against the pure element for any added atoms. That with no reservoir has each cell at the potentials that favour it least, of those that the two crystals allow. A relaxation has settled once its forces are under 0.12 eV/Å and the next step promises under 0.03 eV, or once they are under 0.35 eV/Å and two steps have gained under 0.03 eV.", "check_against_measurements": {"summary": "This method failed its comparison with measurements on such contacts. Against published hole barriers of 38 contacts on bare or terminated diamond, it was 0.62 eV off (root mean square), and 0.31 eV too high on average. The difference between two contacts or terminations was 0.66 eV off, which ties with the 0.67 eV of predicting none. Compounds and interface energies are unchecked. That comparison came before terminated faces were made to keep their order, and a rerun of most of those cases was no better. The calculated gap is 5.30 eV, against a measured 5.47 (as quoted by Baumann and Nemanich, Journal of Applied Physics 83, 2072, 1998). So these values are this method's, and aren't known to be a real contact's.", "properties": {}}, "notes": ["the interface energy includes the added atoms' binding, against their own gas or crystal, so it can be negative", "every interface is clean and at 0 K; the search lets the outer 3 to 4 Å of each crystal mix, which for a reactive metal can take up most or all of the contact, as that may be only 11 Å thick", "the search is short and can miss the lowest arrangement, and the barriers have no image lowering or band bending", "the k-mesh is shifted to leave out the zone's centre, so states at a band's very edge aren't sampled; a negative barrier means that the Fermi level lies in the band, and its size is rough", "VASP supplied the band edges' small steps from the k-mesh to the true extrema, and the spin–orbit shift", "each face has one terminating atom for each of its outer atoms, and the search favoured arrangements that keep that layer on it under the contact"], "electron_barrier_eV": 4.36, "hole_barrier_eV": 0.94, "hse06_band_gap_eV": 5.3, "interface_energy_J_per_m2": -6.43, "interface_energy_with_no_reservoir_J_per_m2": -6.43, "values_are": "means over the cells", "cells_without_a_result": 0, "barrier_standard_error_eV": 0.3, "barrier_standard_error_is": "from the 0.52 eV by which such a contact's cells usually scatter", "chemical_potentials_against_the_elements_eV": {"C": 0.0, "La": 0.0}, "cells": [{"contact_face": "(111)", "contact_strains_percent": [1.1, 1.1], "area_angstrom2": 49.4, "formula": "C198La20O18", "electron_barrier_eV": 4.33, "hole_barrier_eV": 0.97, "interface_energy_J_per_m2": -6.42, "k_mesh": [4, 4, 1], "largest_force_eV_per_angstrom": 0.16, "relaxation_settled": true, "thickest_mixed_layer_angstrom": 0.0, "contact_atoms": 20, "contact_atoms_over_3.6_angstrom_from_the_semiconductors": 12, "structure_from_the_learned_potential": {"lattice_angstrom": [[7.553, 0.0, 0.0], [-3.777, 6.541, 0.0], [0.158, 3.006, 40.155]], "species": ["La", "La", "La", "La", "La", "La", "La", "La", "O", "O", "O", "O", "O", "O", "O", "O", "O", "C", "C", "C", "C", "C", "C", "C", "C", "C", "C", "C", "C", "C", "C", "C", "C", "C", "C", "C", "C", "C", "C", "C", "C", "C", "C", "C", "C", "C", "C", "C", "C", "C", "C", "C", "C", "C", "C", "C", "C", "C", "C", "C", "C", "C", "C", "C", "C", "C", "C", "C", "C", "C", "C", "C", "C", "C", "C", "C", "C", "C", "C", "C", "C", "C", "C", "C", "C", "C", "C", "C", "C", "C", "C", "C", "C", "C", "C", "C", "C", "C", "C", "C", "C", "C", "C", "C", "C", "C", "C", "C", "C", "C", "C", "C", "C", "C", "C", "C", "C", "C", "C", "C", "C", "C", "C", "C", "C", "C", "C", "C", "C", "C", "C", "C", "C", "C", "C", "C", "C", "C", "C", "C", "C", "C", "C", "C", "C", "C", "C", "C", "C", "C", "C", "C", "C", "C", "C", "C", "C", "C", "C", "C", "C", "C", "C", "C", "C", "C", "C", "C", "C", "C", "C", "C", "C", "C", "C", "C", "C", "C", "C", "C", "C", "C", "C", "C", "C", "C", "C", "C", "C", "C", "C", "C", "C", "C", "C", "C", "C", "C", "C", "C", "C", "C", "C", "C", "C", "C", "C", "C", "C", "C", "C", "C", "C", "C", "C", "O", "O", "O", "O", "O", "O", "O", "O", "O", "La", "La", "La", "La", "La", "La", "La", "La", "La", "La", "La", "La"], "cartesian_positions_angstrom": [[-2.512, 5.81, -17.209], [3.124, 2.541, -17.134], [1.256, 5.777, -17.127], [-0.597, 2.551, -17.125], [-0.743, 4.788, -13.48], [3.268, 4.786, -13.482], [1.268, 1.32, -13.482], [5.044, 1.45, -13.445], [3.774, 6.544, -12.034], [-1.259, 6.544, -12.03], [-2.518, 4.361, -12.029], [3.715, 2.221, -11.975], [-1.197, 2.22, -11.969], [1.259, 6.47, -11.969], [1.253, 2.278, -11.784], [2.433, 4.319, -11.782], [0.08, 4.316, -11.778], [3.774, 6.544, -10.602], [-1.255, 6.544, -10.599], [-2.517, 4.36, -10.599], [3.761, 2.193, -10.565], [-1.243, 2.191, -10.562], [1.259, 6.524, -10.563], [1.258, 2.202, -10.437], [2.5, 4.353, -10.435], [0.017, 4.35, -10.432], [3.774, 0.727, -10.067], [5.036, 2.912, -10.067], [6.298, 0.726, -10.066], [1.258, 0.721, -10.038], [3.783, 5.093, -10.037], [-1.265, 5.092, -10.034], [2.522, 2.905, -9.951], [-0.005, 2.904, -9.948], [1.258, 5.094, -9.948], [3.775, 0.728, -8.499], [5.036, 2.911, -8.501], [6.299, 0.726, -8.499], [1.257, 0.716, -8.484], [3.786, 5.095, -8.482], [-1.269, 5.093, -8.48], [2.527, 2.901, -8.443], [-0.007, 2.903, -8.441], [1.258, 5.098, -8.441], [5.038, 1.455, -7.986], [-0.006, 5.822, -7.958], [3.784, 3.637, -7.96], [2.519, 1.446, -7.96], [-0.001, 1.448, -7.957], [2.523, 5.82, -7.959], [-2.517, 5.816, -7.957], [-1.266, 3.636, -7.959], [1.262, 3.635, -7.935], [5.034, 1.454, -6.433], [3.783, 3.638, -6.418], [-0.005, 5.818, -6.418], [2.519, 1.449, -6.42], [-0.001, 1.447, -6.418], [-1.262, 3.636, -6.419], [2.522, 5.82, -6.418], [-2.518, 5.815, -6.415], [1.261, 3.634, -6.408], [3.778, 2.18, -5.91], [5.034, 0.003, -5.912], [6.292, 2.178, -5.912], [1.258, 2.178, -5.904], [-0.0, 4.362, -5.904], [2.521, 4.364, -5.906], [-1.259, 6.542, -5.903], [5.038, 4.362, -5.902], [0.001, -0.0, -5.899], [-1.259, 6.542, -4.366], [3.778, 2.18, -4.367], [-1.259, 2.181, -4.369], [1.26, 2.179, -4.365], [2.519, 4.362, -4.366], [-2.518, 4.363, -4.364], [5.037, 0.002, -4.369], [0.001, -0.0, -4.361], [-0.001, 4.362, -4.365], [5.037, 2.909, -3.853], [3.777, 5.087, -3.851], [6.295, 0.728, -3.854], [0.001, 2.908, -3.854], [-1.259, 5.088, -3.851], [1.26, 0.727, -3.849], [2.519, 2.907, -3.854], [1.259, 5.089, -3.856], [3.778, 0.727, -3.853], [5.036, 2.907, -2.313], [3.777, 5.088, -2.313], [6.294, 0.727, -2.313], [0.0, 2.907, -2.313], [-1.259, 5.088, -2.313], [1.259, 0.727, -2.313], [2.518, 2.907, -2.313], [1.259, 5.088, -2.313], [3.777, 0.727, -2.313], [-1.259, 3.634, -1.799], [-2.518, 5.814, -1.799], [0.0, 1.454, -1.799], [1.259, 3.634, -1.799], [0.0, 5.814, -1.799], [2.518, 1.454, -1.799], [3.777, 3.634, -1.799], [2.518, 5.814, -1.799], [5.036, 1.454, -1.799], [-1.259, 3.634, -0.257], [-2.518, 5.814, -0.257], [0.0, 1.454, -0.257], [1.259, 3.634, -0.257], [0.0, 5.814, -0.257], [2.518, 1.454, -0.257], [3.777, 3.634, -0.257], [2.518, 5.814, -0.257], [5.036, 1.454, -0.257], [0.0, 4.361, 0.257], [-1.259, 6.541, 0.257], [1.259, 2.18, 0.257], [2.518, 4.361, 0.257], [1.259, 6.541, 0.257], [3.777, 2.18, 0.257], [5.036, 4.361, 0.257], [0.0, 0.0, 0.257], [-1.259, 2.18, 0.257], [0.0, 4.361, 1.799], [-1.259, 6.541, 1.799], [1.259, 2.18, 1.799], [2.518, 4.361, 1.799], [1.259, 6.541, 1.799], [3.777, 2.18, 1.799], [5.036, 4.361, 1.799], [0.0, 0.0, 1.799], [-1.259, 2.18, 1.799], [1.259, 5.088, 2.313], [3.777, 0.727, 2.313], [2.518, 2.907, 2.313], [3.777, 5.088, 2.313], [6.294, 0.727, 2.313], [5.036, 2.907, 2.313], [-1.259, 5.088, 2.313], [1.259, 0.727, 2.313], [0.0, 2.907, 2.313], [1.258, 5.088, 3.854], [3.776, 0.728, 3.854], [2.517, 2.908, 3.853], [3.776, 5.088, 3.851], [6.295, 0.728, 3.855], [5.036, 2.908, 3.849], [-1.259, 5.089, 3.851], [1.258, 0.727, 3.853], [-0.0, 2.907, 3.853], [-1.26, 3.636, 4.364], [3.778, 3.634, 4.362], [5.036, 1.457, 4.365], [-2.518, 5.814, 4.363], [2.519, 5.814, 4.364], [-0.001, 5.815, 4.365], [2.517, 1.454, 4.368], [0.001, 1.455, 4.369], [1.258, 3.634, 4.368], [-1.259, 3.635, 5.901], [3.776, 3.636, 5.9], [5.034, 1.457, 5.904], [-2.518, 5.814, 5.901], [-0.003, 5.813, 5.904], [2.519, 5.813, 5.904], [0.001, 1.454, 5.912], [2.515, 1.454, 5.912], [1.259, 3.632, 5.912], [1.258, 6.542, 6.407], [-1.258, 2.186, 6.419], [3.775, 2.188, 6.418], [-0.005, 4.358, 6.418], [-2.518, 4.361, 6.415], [2.522, 4.358, 6.419], [0.005, -0.003, 6.418], [-1.264, 6.539, 6.418], [1.259, 2.181, 6.433], [1.258, 6.54, 7.933], [-1.257, 2.188, 7.959], [-0.006, 4.357, 7.958], [5.035, 4.361, 7.956], [3.775, 2.188, 7.958], [-1.266, 6.54, 7.958], [2.524, 4.356, 7.958], [-3.77, 6.54, 7.958], [1.258, 2.18, 7.987], [1.26, 5.077, 8.439], [6.302, 0.732, 8.44], [3.77, 0.732, 8.439], [3.788, 5.082, 8.482], [-1.269, 5.082, 8.481], [5.036, 2.919, 8.482], [-0.002, 2.91, 8.499], [2.521, 2.909, 8.498], [1.259, 0.724, 8.499], [1.259, 5.083, 9.946], [3.772, 0.729, 9.946], [6.298, 0.729, 9.948], [-1.264, 5.085, 10.035], [3.783, 5.084, 10.036], [5.035, 2.915, 10.037], [-0.003, 2.91, 10.068], [2.522, 2.909, 10.068], [1.259, 0.725, 10.067], [2.5, 5.825, 10.431], [5.035, 1.433, 10.432], [0.02, 5.825, 10.43], [1.261, 3.654, 10.561], [-0.016, 1.444, 10.566], [2.536, 1.444, 10.565], [-2.517, 5.818, 10.596], [3.776, 3.634, 10.599], [-1.255, 3.633, 10.599], [2.436, 5.86, 11.779], [0.085, 5.864, 11.777], [5.034, 1.36, 11.78], [1.261, 3.711, 11.97], [2.584, 1.419, 11.975], [-0.065, 1.417, 11.977], [-2.516, 5.815, 12.028], [3.778, 3.636, 12.033], [-1.255, 3.636, 12.034], [1.261, 2.194, 13.453], [5.038, 2.323, 13.476], [3.272, 5.397, 13.475], [-0.747, 5.4, 13.476], [5.04, -0.016, 17.103], [-0.626, 3.255, 17.206], [3.158, 3.254, 17.211], [1.273, -0.028, 17.22], [1.208, 4.346, 20.064], [3.114, 1.045, 20.086], [-2.571, 4.316, 20.324], [-0.686, 1.047, 20.068]]}, "structure_relaxed_in_r2scan": {"lattice_angstrom": [[7.553, 0.0, 0.0], [-3.777, 6.541, 0.0], [0.325, 2.958, 40.48]], "species": ["La", "La", "La", "La", "La", "La", "La", "La", "O", "O", "O", "O", "O", "O", "O", "O", "O", "C", "C", "C", "C", "C", "C", "C", "C", "C", "C", "C", "C", "C", "C", "C", "C", "C", "C", "C", "C", "C", "C", "C", "C", "C", "C", "C", "C", "C", "C", "C", "C", "C", "C", "C", "C", "C", "C", "C", "C", "C", "C", "C", "C", "C", "C", "C", "C", "C", "C", "C", "C", "C", "C", "C", "C", "C", "C", "C", "C", "C", "C", "C", "C", "C", "C", "C", "C", "C", "C", "C", "C", "C", "C", "C", "C", "C", "C", "C", "C", "C", "C", "C", "C", "C", "C", "C", "C", "C", "C", "C", "C", "C", "C", "C", "C", "C", "C", "C", "C", "C", "C", "C", "C", "C", "C", "C", "C", "C", "C", "C", "C", "C", "C", "C", "C", "C", "C", "C", "C", "C", "C", "C", "C", "C", "C", "C", "C", "C", "C", "C", "C", "C", "C", "C", "C", "C", "C", "C", "C", "C", "C", "C", "C", "C", "C", "C", "C", "C", "C", "C", "C", "C", "C", "C", "C", "C", "C", "C", "C", "C", "C", "C", "C", "C", "C", "C", "C", "C", "C", "C", "C", "C", "C", "C", "C", "C", "C", "C", "C", "C", "C", "C", "C", "C", "C", "C", "C", "C", "C", "C", "C", "C", "C", "C", "C", "C", "C", "O", "O", "O", "O", "O", "O", "O", "O", "O", "La", "La", "La", "La", "La", "La", "La", "La", "La", "La", "La", "La"], "cartesian_positions_angstrom": [[-2.571, 5.857, -17.308], [3.05, 2.595, -17.225], [1.168, 5.833, -17.268], [-0.701, 2.612, -17.272], [-0.747, 4.789, -13.482], [3.278, 4.789, -13.48], [1.27, 1.306, -13.48], [5.042, 1.447, -13.446], [3.777, 6.542, -12.029], [-1.257, 6.539, -12.028], [-2.515, 4.361, -12.027], [3.716, 2.216, -11.978], [-1.197, 2.217, -11.974], [1.259, 6.469, -11.974], [1.258, 2.265, -11.804], [2.444, 4.32, -11.803], [0.074, 4.32, -11.8], [3.775, 6.542, -10.6], [-1.256, 6.541, -10.6], [-2.517, 4.359, -10.6], [3.761, 2.189, -10.576], [-1.241, 2.19, -10.573], [1.26, 6.522, -10.573], [1.259, 2.2, -10.451], [2.502, 4.351, -10.451], [0.018, 4.351, -10.449], [3.774, 0.724, -10.07], [5.036, 2.911, -10.071], [6.298, 0.725, -10.069], [1.259, 0.72, -10.043], [3.782, 5.091, -10.04], [-1.264, 5.091, -10.04], [2.523, 2.904, -9.966], [-0.004, 2.905, -9.963], [1.26, 5.093, -9.964], [3.775, 0.725, -8.504], [5.036, 2.909, -8.505], [6.297, 0.726, -8.503], [1.259, 0.716, -8.489], [3.786, 5.092, -8.486], [-1.268, 5.093, -8.486], [2.526, 2.903, -8.452], [-0.007, 2.902, -8.45], [1.26, 5.096, -8.451], [5.035, 1.454, -7.992], [-0.004, 5.819, -7.967], [3.784, 3.635, -7.966], [2.52, 1.447, -7.967], [-0.001, 1.446, -7.966], [2.523, 5.82, -7.966], [-2.518, 5.815, -7.963], [-1.266, 3.636, -7.967], [1.26, 3.634, -7.944], [5.035, 1.454, -6.439], [3.783, 3.635, -6.424], [-0.003, 5.818, -6.425], [2.519, 1.449, -6.425], [-0.001, 1.448, -6.424], [-1.263, 3.635, -6.425], [2.522, 5.819, -6.424], [-2.518, 5.815, -6.42], [1.26, 3.634, -6.414], [3.778, 2.179, -5.914], [5.035, 0.003, -5.916], [6.292, 2.178, -5.915], [1.259, 2.177, -5.91], [-0.003, 4.362, -5.909], [2.521, 4.362, -5.91], [-1.259, 6.541, -5.908], [5.036, 4.362, -5.907], [0.0, -0.0, -5.904], [-1.259, 6.541, -4.368], [3.778, 2.18, -4.37], [-1.26, 2.18, -4.371], [1.259, 2.179, -4.368], [2.519, 4.361, -4.369], [-2.518, 4.361, -4.367], [5.035, 0.001, -4.371], [0.0, -0.0, -4.364], [-0.001, 4.362, -4.368], [5.036, 2.907, -3.855], [3.777, 5.087, -3.853], [6.293, 0.727, -3.855], [-0.0, 2.907, -3.856], [-1.26, 5.088, -3.853], [1.26, 0.726, -3.853], [2.518, 2.907, -3.855], [1.259, 5.088, -3.855], [3.776, 0.726, -3.855], [5.036, 2.907, -2.313], [3.777, 5.088, -2.313], [6.294, 0.727, -2.313], [0.0, 2.907, -2.313], [-1.259, 5.088, -2.313], [1.259, 0.727, -2.313], [2.518, 2.907, -2.313], [1.259, 5.088, -2.313], [3.777, 0.727, -2.313], [-1.259, 3.634, -1.799], [-2.518, 5.814, -1.799], [0.0, 1.454, -1.799], [1.259, 3.634, -1.799], [0.0, 5.814, -1.799], [2.518, 1.454, -1.799], [3.777, 3.634, -1.799], [2.518, 5.814, -1.799], [5.036, 1.454, -1.799], [-1.259, 3.634, -0.257], [-2.518, 5.814, -0.257], [0.0, 1.454, -0.257], [1.259, 3.634, -0.257], [0.0, 5.814, -0.257], [2.518, 1.454, -0.257], [3.777, 3.634, -0.257], [2.518, 5.814, -0.257], [5.036, 1.454, -0.257], [0.0, 4.361, 0.257], [-1.259, 6.541, 0.257], [1.259, 2.18, 0.257], [2.518, 4.361, 0.257], [1.259, 6.541, 0.257], [3.777, 2.18, 0.257], [5.036, 4.361, 0.257], [0.0, 0.0, 0.257], [-1.259, 2.18, 0.257], [0.0, 4.361, 1.799], [-1.259, 6.541, 1.799], [1.259, 2.18, 1.799], [2.518, 4.361, 1.799], [1.259, 6.541, 1.799], [3.777, 2.18, 1.799], [5.036, 4.361, 1.799], [0.0, 0.0, 1.799], [-1.259, 2.18, 1.799], [1.259, 5.088, 2.313], [3.777, 0.727, 2.313], [2.518, 2.907, 2.313], [3.777, 5.088, 2.313], [6.294, 0.727, 2.313], [5.036, 2.907, 2.313], [-1.259, 5.088, 2.313], [1.259, 0.727, 2.313], [0.0, 2.907, 2.313], [1.259, 5.086, 3.856], [3.777, 0.727, 3.855], [2.517, 2.906, 3.855], [3.777, 5.087, 3.853], [6.295, 0.727, 3.855], [5.036, 2.907, 3.853], [-1.259, 5.086, 3.853], [1.259, 0.728, 3.855], [0.001, 2.906, 3.855], [-1.258, 3.633, 4.367], [3.776, 3.633, 4.365], [5.036, 1.455, 4.369], [-2.517, 5.814, 4.366], [2.519, 5.814, 4.367], [-0.001, 5.814, 4.368], [2.517, 1.453, 4.371], [0.001, 1.454, 4.371], [1.258, 3.632, 4.372], [-1.26, 3.634, 5.907], [3.777, 3.634, 5.905], [5.036, 1.457, 5.91], [-2.518, 5.812, 5.906], [-0.003, 5.811, 5.909], [2.521, 5.812, 5.908], [0.002, 1.454, 5.915], [2.516, 1.454, 5.915], [1.259, 3.63, 5.916], [1.259, 6.54, 6.412], [-1.257, 2.185, 6.425], [3.775, 2.186, 6.424], [-0.004, 4.356, 6.425], [-2.518, 4.36, 6.421], [2.522, 4.356, 6.425], [0.005, -0.002, 6.424], [-1.265, 6.539, 6.424], [1.259, 2.179, 6.439], [1.259, 6.54, 7.942], [-1.258, 2.187, 7.967], [-0.006, 4.354, 7.967], [5.035, 4.359, 7.963], [3.775, 2.187, 7.966], [-1.266, 6.538, 7.966], [2.523, 4.355, 7.967], [-3.77, 6.538, 7.966], [1.258, 2.179, 7.993], [1.258, 5.078, 8.45], [6.301, 0.73, 8.451], [3.769, 0.73, 8.45], [3.786, 5.081, 8.489], [-1.269, 5.081, 8.489], [5.035, 2.917, 8.489], [-0.003, 2.907, 8.506], [2.519, 2.907, 8.505], [1.258, 0.723, 8.505], [1.258, 5.081, 9.963], [3.772, 0.728, 9.964], [6.298, 0.728, 9.965], [-1.264, 5.084, 10.043], [3.781, 5.084, 10.044], [5.035, 2.91, 10.044], [-0.004, 2.907, 10.072], [2.52, 2.907, 10.072], [1.259, 0.722, 10.071], [2.498, 5.824, 10.452], [5.034, 1.431, 10.454], [0.018, 5.824, 10.452], [1.258, 3.652, 10.575], [-0.017, 1.442, 10.577], [2.534, 1.442, 10.577], [-2.518, 5.815, 10.6], [3.774, 3.632, 10.602], [-1.257, 3.632, 10.602], [2.442, 5.855, 11.804], [0.073, 5.854, 11.804], [5.035, 1.366, 11.806], [1.258, 3.706, 11.976], [2.579, 1.415, 11.98], [-0.063, 1.415, 11.98], [-2.519, 5.812, 12.028], [3.775, 3.634, 12.03], [-1.259, 3.633, 12.03], [1.258, 2.186, 13.449], [5.034, 2.327, 13.482], [3.273, 5.388, 13.482], [-0.756, 5.389, 13.484], [5.038, 0.072, 17.274], [-0.671, 3.377, 17.36], [3.142, 3.364, 17.334], [1.253, 0.073, 17.324], [1.286, 4.404, 20.3], [3.193, 1.104, 20.19], [-2.501, 4.386, 20.342], [-0.591, 1.097, 20.312]]}}, {"contact_face": "(111)", "contact_strains_percent": [2.9, 2.9], "area_angstrom2": 38.4, "formula": "C126La15O14", "electron_barrier_eV": 4.36, "hole_barrier_eV": 0.93, "interface_energy_J_per_m2": -6.45, "k_mesh": [6, 6, 1], "largest_force_eV_per_angstrom": 0.148, "relaxation_settled": true, "thickest_mixed_layer_angstrom": 0.0, "contact_atoms": 15, "contact_atoms_over_3.6_angstrom_from_the_semiconductors": 9, "structure_from_the_learned_potential": {"lattice_angstrom": [[-1.259, 6.541, 0.0], [-5.035, -4.361, 0.0], [-1.067, 2.57, 35.83]], "species": ["La", "La", "La", "La", "La", "La", "O", "O", "O", "O", "O", "O", "O", "C", "C", "C", "C", "C", "C", "C", "C", "C", "C", "C", "C", "C", "C", "C", "C", "C", "C", "C", "C", "C", "C", "C", "C", "C", "C", "C", "C", "C", "C", "C", "C", "C", "C", "C", "C", "C", "C", "C", "C", "C", "C", "C", "C", "C", "C", "C", "C", "C", "C", "C", "C", "C", "C", "C", "C", "C", "C", "C", "C", "C", "C", "C", "C", "C", "C", "C", "C", "C", "C", "C", "C", "C", "C", "C", "C", "C", "C", "C", "C", "C", "C", "C", "C", "C", "C", "C", "C", "C", "C", "C", "C", "C", "C", "C", "C", "C", "C", "C", "C", "C", "C", "C", "C", "C", "C", "C", "C", "C", "C", "C", "C", "C", "C", "C", "C", "C", "C", "C", "C", "C", "C", "C", "C", "C", "C", "O", "O", "O", "O", "O", "O", "O", "La", "La", "La", "La", "La", "La", "La", "La", "La"], "cartesian_positions_angstrom": [[-2.476, 2.86, -15.09], [-3.733, -0.792, -15.076], [-6.238, 2.126, -14.953], [-2.274, 0.666, -11.387], [-4.444, 3.698, -11.387], [-5.825, -0.238, -11.384], [-2.522, 2.906, -10.068], [-3.844, 0.726, -9.92], [-2.494, -1.398, -9.923], [-4.997, -1.516, -9.904], [-1.305, 5.168, -9.778], [-5.1, 2.825, -9.754], [-1.165, 0.74, -9.76], [-2.521, 2.908, -8.583], [-3.797, 0.727, -8.507], [-2.512, -1.433, -8.508], [-5.024, -1.468, -8.499], [-1.269, 5.106, -8.419], [-5.048, 2.89, -8.402], [-1.238, 0.732, -8.406], [-3.769, 3.639, -7.998], [-1.265, 3.626, -7.998], [-2.525, 1.463, -7.995], [-3.778, -0.725, -7.988], [-5.036, 1.448, -7.914], [-1.264, -0.723, -7.918], [-5.03, -2.902, -7.905], [-1.262, 3.623, -6.436], [-3.763, 3.638, -6.437], [-2.526, 1.464, -6.434], [-3.775, -0.724, -6.432], [-1.266, -0.728, -6.401], [-5.031, 1.446, -6.399], [-5.029, -2.9, -6.394], [-2.522, 0.006, -5.908], [-5.036, -0.007, -5.907], [-2.515, 4.357, -5.906], [-3.767, -2.176, -5.906], [-3.774, 2.185, -5.904], [-1.262, 2.182, -5.904], [-6.294, 2.18, -5.89], [-3.772, -2.178, -4.364], [-5.037, -0.005, -4.365], [-2.516, 4.357, -4.365], [-2.523, 0.003, -4.366], [-3.776, 2.182, -4.364], [-1.264, 2.182, -4.364], [-1.262, 6.542, -4.359], [-5.037, -1.454, -3.853], [-1.259, 5.086, -3.851], [-3.778, 0.727, -3.853], [-5.035, 2.908, -3.852], [-1.264, 0.729, -3.852], [-2.519, 2.907, -3.847], [-2.516, -1.452, -3.853], [-5.036, -1.454, -2.313], [-1.259, 5.088, -2.313], [-3.777, 0.727, -2.313], [-5.036, 2.907, -2.313], [-1.259, 0.727, -2.313], [-2.518, 2.907, -2.313], [-2.518, -1.454, -2.313], [-3.777, -0.727, -1.799], [-5.036, 1.454, -1.799], [-2.518, 1.454, -1.799], [-3.777, 3.634, -1.799], [-5.036, -2.907, -1.799], [-1.259, 3.634, -1.799], [-1.259, -0.727, -1.799], [-3.777, -0.727, -0.257], [-5.036, 1.454, -0.257], [-2.518, 1.454, -0.257], [-3.777, 3.634, -0.257], [-5.036, -2.907, -0.257], [-1.259, 3.634, -0.257], [-1.259, -0.727, -0.257], [-2.518, 0.0, 0.257], [-3.777, 2.18, 0.257], [-1.259, 2.18, 0.257], [-2.518, 4.361, 0.257], [-3.777, -2.18, 0.257], [-5.036, 0.0, 0.257], [-1.259, 6.541, 0.257], [-2.518, 0.0, 1.799], [-3.777, 2.18, 1.799], [-1.259, 2.18, 1.799], [-2.518, 4.361, 1.799], [-3.777, -2.18, 1.799], [-5.036, 0.0, 1.799], [-1.259, 6.541, 1.799], [-1.259, 0.727, 2.313], [-2.518, 2.907, 2.313], [-5.036, -1.454, 2.313], [-1.259, 5.088, 2.313], [-2.518, -1.454, 2.313], [-3.777, 0.727, 2.313], [-5.036, 2.907, 2.313], [-1.26, 0.725, 3.852], [-2.521, 2.908, 3.852], [-5.038, -1.456, 3.853], [-1.262, 5.088, 3.848], [-2.52, -1.456, 3.853], [-3.779, 0.723, 3.851], [-5.038, 2.902, 3.852], [-2.521, 1.452, 4.362], [-1.261, 3.638, 4.366], [-5.032, -2.912, 4.366], [-5.038, 1.447, 4.368], [-3.78, 3.634, 4.367], [-1.26, -0.727, 4.365], [-3.782, -0.732, 4.367], [-2.521, 1.451, 5.894], [-1.261, 3.638, 5.904], [-5.039, 1.449, 5.909], [-5.03, -2.916, 5.906], [-1.258, -0.73, 5.906], [-3.78, 3.638, 5.911], [-3.784, -0.73, 5.91], [-1.253, 2.18, 6.391], [-2.526, -0.01, 6.408], [-3.782, 2.184, 6.412], [-2.517, 4.37, 6.434], [-6.288, 2.169, 6.437], [-5.046, -0.002, 6.438], [-3.776, -2.182, 6.434], [-1.259, 2.175, 7.896], [-2.527, -0.004, 7.931], [-3.782, 2.18, 7.937], [-6.292, 2.17, 7.994], [-2.52, 4.366, 7.994], [-5.045, -0.005, 7.998], [-3.775, -2.185, 7.991], [-1.28, 0.73, 8.401], [-2.506, 2.891, 8.406], [-3.768, 0.741, 8.448], [-5.046, -1.481, 8.478], [-5.028, 2.907, 8.516], [-2.528, -1.44, 8.527], [-1.264, 5.08, 8.569], [-1.356, 0.762, 9.753], [-2.444, 2.844, 9.759], [-3.735, 0.793, 9.821], [-5.079, -1.535, 9.871], [-4.999, 2.906, 9.937], [-2.536, -1.41, 9.955], [-1.261, 5.078, 10.04], [-4.434, -0.274, 11.381], [-0.366, 0.39, 11.397], [-3.24, 3.582, 11.395], [-2.646, 1.219, 15.0], [-3.916, -2.422, 15.101], [-1.414, 4.828, 15.116], [-2.966, 3.208, 17.953], [-0.493, 0.324, 17.935], [-4.238, -0.431, 17.904]]}, "structure_relaxed_in_r2scan": {"lattice_angstrom": [[-1.259, 6.541, 0.0], [-5.035, -4.361, 0.0], [-1.124, 2.701, 36.236]], "species": ["La", "La", "La", "La", "La", "La", "O", "O", "O", "O", "O", "O", "O", "C", "C", "C", "C", "C", "C", "C", "C", "C", "C", "C", "C", "C", "C", "C", "C", "C", "C", "C", "C", "C", "C", "C", "C", "C", "C", "C", "C", "C", "C", "C", "C", "C", "C", "C", "C", "C", "C", "C", "C", "C", "C", "C", "C", "C", "C", "C", "C", "C", "C", "C", "C", "C", "C", "C", "C", "C", "C", "C", "C", "C", "C", "C", "C", "C", "C", "C", "C", "C", "C", "C", "C", "C", "C", "C", "C", "C", "C", "C", "C", "C", "C", "C", "C", "C", "C", "C", "C", "C", "C", "C", "C", "C", "C", "C", "C", "C", "C", "C", "C", "C", "C", "C", "C", "C", "C", "C", "C", "C", "C", "C", "C", "C", "C", "C", "C", "C", "C", "C", "C", "C", "C", "C", "C", "C", "C", "O", "O", "O", "O", "O", "O", "O", "La", "La", "La", "La", "La", "La", "La", "La", "La"], "cartesian_positions_angstrom": [[-2.366, 2.856, -15.198], [-3.646, -0.782, -15.22], [-6.154, 2.12, -15.141], [-2.294, 0.658, -11.398], [-4.421, 3.704, -11.398], [-5.81, -0.258, -11.394], [-2.522, 2.907, -10.039], [-3.842, 0.729, -9.919], [-2.493, -1.401, -9.92], [-5.0, -1.516, -9.904], [-1.298, 5.156, -9.799], [-5.087, 2.84, -9.774], [-1.18, 0.737, -9.784], [-2.519, 2.904, -8.579], [-3.796, 0.725, -8.515], [-2.512, -1.44, -8.515], [-5.024, -1.471, -8.506], [-1.269, 5.1, -8.44], [-5.046, 2.891, -8.422], [-1.244, 0.728, -8.43], [-3.77, 3.636, -7.999], [-1.265, 3.625, -8.0], [-2.526, 1.461, -7.999], [-3.778, -0.726, -7.992], [-5.037, 1.447, -7.931], [-1.265, -0.725, -7.935], [-5.034, -2.903, -7.924], [-1.264, 3.626, -6.437], [-3.768, 3.635, -6.436], [-2.526, 1.46, -6.436], [-3.777, -0.727, -6.435], [-1.267, -0.729, -6.411], [-5.033, 1.446, -6.409], [-5.034, -2.901, -6.406], [-2.523, 0.003, -5.914], [-5.037, -0.006, -5.913], [-2.519, 4.358, -5.912], [-3.771, -2.178, -5.912], [-3.776, 2.182, -5.912], [-1.264, 2.182, -5.912], [-6.295, 2.18, -5.899], [-3.775, -2.179, -4.369], [-5.04, -0.005, -4.369], [-2.519, 4.359, -4.369], [-2.524, 0.003, -4.37], [-3.778, 2.183, -4.369], [-1.265, 2.182, -4.369], [-1.262, 6.542, -4.363], [-5.038, -1.455, -3.857], [-1.261, 5.086, -3.855], [-3.78, 0.727, -3.857], [-5.036, 2.908, -3.855], [-1.263, 0.728, -3.855], [-2.52, 2.908, -3.854], [-2.519, -1.452, -3.857], [-5.036, -1.454, -2.313], [-1.259, 5.088, -2.313], [-3.777, 0.727, -2.313], [-5.036, 2.907, -2.313], [-1.259, 0.727, -2.313], [-2.518, 2.907, -2.313], [-2.518, -1.454, -2.313], [-3.777, -0.727, -1.799], [-5.036, 1.454, -1.799], [-2.518, 1.454, -1.799], [-3.777, 3.634, -1.799], [-5.036, -2.907, -1.799], [-1.259, 3.634, -1.799], [-1.259, -0.727, -1.799], [-3.777, -0.727, -0.257], [-5.036, 1.454, -0.257], [-2.518, 1.454, -0.257], [-3.777, 3.634, -0.257], [-5.036, -2.907, -0.257], [-1.259, 3.634, -0.257], [-1.259, -0.727, -0.257], [-2.518, 0.0, 0.257], [-3.777, 2.18, 0.257], [-1.259, 2.18, 0.257], [-2.518, 4.361, 0.257], [-3.777, -2.18, 0.257], [-5.036, 0.0, 0.257], [-1.259, 6.541, 0.257], [-2.518, 0.0, 1.799], [-3.777, 2.18, 1.799], [-1.259, 2.18, 1.799], [-2.518, 4.361, 1.799], [-3.777, -2.18, 1.799], [-5.036, 0.0, 1.799], [-1.259, 6.541, 1.799], [-1.259, 0.727, 2.313], [-2.518, 2.907, 2.313], [-5.036, -1.454, 2.313], [-1.259, 5.088, 2.313], [-2.518, -1.454, 2.313], [-3.777, 0.727, 2.313], [-5.036, 2.907, 2.313], [-1.256, 0.727, 3.855], [-2.515, 2.91, 3.855], [-5.033, -1.454, 3.856], [-1.258, 5.09, 3.854], [-2.516, -1.452, 3.857], [-3.777, 0.727, 3.855], [-5.032, 2.906, 3.856], [-2.516, 1.454, 4.369], [-1.256, 3.638, 4.37], [-5.029, -2.91, 4.372], [-5.034, 1.452, 4.373], [-3.773, 3.637, 4.372], [-1.255, -0.726, 4.372], [-3.777, -0.728, 4.372], [-2.518, 1.455, 5.905], [-1.256, 3.64, 5.912], [-5.035, 1.453, 5.916], [-5.027, -2.91, 5.915], [-1.254, -0.728, 5.916], [-3.773, 3.641, 5.917], [-3.778, -0.728, 5.917], [-1.25, 2.184, 6.407], [-2.52, -0.006, 6.419], [-3.78, 2.187, 6.422], [-2.513, 4.371, 6.442], [-6.285, 2.174, 6.441], [-5.038, 0.001, 6.443], [-3.77, -2.179, 6.443], [-1.256, 2.179, 7.919], [-2.524, -0.003, 7.947], [-3.78, 2.182, 7.952], [-6.289, 2.172, 8.001], [-2.516, 4.369, 8.002], [-5.041, -0.002, 8.004], [-3.774, -2.182, 8.001], [-1.276, 0.732, 8.426], [-2.507, 2.898, 8.429], [-3.769, 0.742, 8.47], [-5.045, -1.473, 8.5], [-5.026, 2.91, 8.529], [-2.525, -1.438, 8.536], [-1.259, 5.082, 8.575], [-1.337, 0.753, 9.776], [-2.456, 2.853, 9.781], [-3.741, 0.786, 9.838], [-5.076, -1.521, 9.887], [-5.0, 2.908, 9.938], [-2.534, -1.412, 9.95], [-1.256, 5.079, 10.024], [-4.401, -0.287, 11.405], [-0.346, 0.376, 11.411], [-3.227, 3.61, 11.407], [-2.675, 1.238, 15.132], [-3.947, -2.413, 15.193], [-1.438, 4.868, 15.178], [-2.998, 3.293, 18.024], [-0.541, 0.412, 18.132], [-4.292, -0.329, 18.102]]}}, {"contact_face": "(111)", "contact_strains_percent": [2.9, 2.9], "area_angstrom2": 38.4, "formula": "C154La15O14", "electron_barrier_eV": 4.38, "hole_barrier_eV": 0.92, "interface_energy_J_per_m2": -6.42, "k_mesh": [6, 6, 1], "largest_force_eV_per_angstrom": 0.198, "relaxation_settled": true, "thickest_mixed_layer_angstrom": 0.0, "contact_atoms": 15, "contact_atoms_over_3.6_angstrom_from_the_semiconductors": 9, "structure_from_the_learned_potential": {"lattice_angstrom": [[-1.259, 6.541, 0.0], [-5.035, -4.361, 0.0], [-0.625, -1.829, 40.016]], "species": ["La", "La", "La", "La", "La", "La", "O", "O", "O", "O", "O", "O", "O", "C", "C", "C", "C", "C", "C", "C", "C", "C", "C", "C", "C", "C", "C", "C", "C", "C", "C", "C", "C", "C", "C", "C", "C", "C", "C", "C", "C", "C", "C", "C", "C", "C", "C", "C", "C", "C", "C", "C", "C", "C", "C", "C", "C", "C", "C", "C", "C", "C", "C", "C", "C", "C", "C", "C", "C", "C", "C", "C", "C", "C", "C", "C", "C", "C", "C", "C", "C", "C", "C", "C", "C", "C", "C", "C", "C", "C", "C", "C", "C", "C", "C", "C", "C", "C", "C", "C", "C", "C", "C", "C", "C", "C", "C", "C", "C", "C", "C", "C", "C", "C", "C", "C", "C", "C", "C", "C", "C", "C", "C", "C", "C", "C", "C", "C", "C", "C", "C", "C", "C", "C", "C", "C", "C", "C", "C", "C", "C", "C", "C", "C", "C", "C", "C", "C", "C", "C", "C", "C", "C", "C", "C", "C", "C", "C", "C", "C", "C", "C", "C", "C", "C", "C", "C", "O", "O", "O", "O", "O", "O", "O", "La", "La", "La", "La", "La", "La", "La", "La", "La"], "cartesian_positions_angstrom": [[-3.68, 0.545, -17.165], [-2.391, 4.134, -17.175], [-4.916, -3.088, -17.055], [-3.051, -1.577, -13.451], [-2.205, 1.9, -13.448], [-5.77, 1.109, -13.438], [-2.509, 4.359, -12.091], [-3.819, 2.188, -12.004], [-2.495, 0.03, -11.991], [-4.986, -0.069, -11.922], [-0.031, 0.072, -11.872], [-1.168, 2.219, -11.81], [-3.856, -2.242, -11.799], [-2.509, 4.361, -10.624], [-3.789, 2.186, -10.579], [-2.508, 0.011, -10.572], [-5.015, -0.013, -10.532], [-0.005, 0.02, -10.501], [-1.235, 2.194, -10.458], [-3.789, -2.19, -10.45], [-3.766, 0.732, -10.046], [-1.257, 5.084, -10.048], [-2.52, 2.917, -10.045], [-2.504, -1.45, -10.044], [-1.258, 0.732, -9.99], [-5.033, 2.903, -9.981], [-5.027, -1.445, -9.945], [-3.767, 0.733, -8.489], [-1.258, 5.086, -8.49], [-2.501, -1.448, -8.487], [-2.52, 2.922, -8.487], [-1.262, 0.729, -8.465], [-5.027, 2.901, -8.459], [-5.028, -1.446, -8.443], [-5.03, 1.45, -7.964], [-2.517, 1.463, -7.965], [-1.253, -0.725, -7.96], [-3.769, 3.639, -7.959], [-3.763, -0.719, -7.96], [-1.256, 3.644, -7.957], [-5.032, -2.908, -7.944], [-5.037, 1.45, -6.422], [-1.256, -0.727, -6.419], [-3.771, 3.637, -6.418], [-3.766, -0.723, -6.421], [-1.258, 3.639, -6.418], [-2.516, 1.46, -6.421], [-5.033, -2.907, -6.411], [-5.029, 0.001, -5.906], [-3.777, 2.179, -5.908], [-2.513, 0.005, -5.907], [-1.258, 2.185, -5.905], [-3.77, -2.178, -5.906], [-1.257, 6.541, -5.904], [-2.513, 4.363, -5.903], [-5.037, -0.001, -4.365], [-3.775, 2.181, -4.366], [-2.518, 0.002, -4.368], [-1.26, 2.178, -4.366], [-6.293, 2.18, -4.366], [-3.777, -2.18, -4.366], [-2.516, 4.362, -4.366], [-5.037, -1.455, -3.854], [-1.258, 5.089, -3.851], [-3.777, 0.726, -3.853], [-5.034, 2.907, -3.854], [-1.258, 0.724, -3.853], [-2.516, 2.908, -3.852], [-2.516, -1.453, -3.853], [-5.036, -1.454, -2.313], [-1.259, 5.088, -2.313], [-3.777, 0.727, -2.313], [-5.036, 2.907, -2.313], [-1.259, 0.727, -2.313], [-2.518, 2.907, -2.313], [-2.518, -1.454, -2.313], [-3.777, -0.727, -1.799], [-5.036, 1.454, -1.799], [-2.518, 1.454, -1.799], [-3.777, 3.634, -1.799], [-5.036, -2.907, -1.799], [-1.259, 3.634, -1.799], [-1.259, -0.727, -1.799], [-3.777, -0.727, -0.257], [-5.036, 1.454, -0.257], [-2.518, 1.454, -0.257], [-3.777, 3.634, -0.257], [-5.036, -2.907, -0.257], [-1.259, 3.634, -0.257], [-1.259, -0.727, -0.257], [-2.518, 0.0, 0.257], [-3.777, 2.18, 0.257], [-1.259, 2.18, 0.257], [-2.518, 4.361, 0.257], [-3.777, -2.18, 0.257], [-5.036, 0.0, 0.257], [-1.259, 6.541, 0.257], [-2.518, 0.0, 1.799], [-3.777, 2.18, 1.799], [-1.259, 2.18, 1.799], [-2.518, 4.361, 1.799], [-3.777, -2.18, 1.799], [-5.036, 0.0, 1.799], [-1.259, 6.541, 1.799], [-1.259, 0.727, 2.313], [-2.518, 2.907, 2.313], [-5.036, -1.454, 2.313], [-1.259, 5.088, 2.313], [-2.518, -1.454, 2.313], [-3.777, 0.727, 2.313], [-5.036, 2.907, 2.313], [-1.257, 0.727, 3.852], [-2.516, 2.907, 3.853], [-5.035, -1.453, 3.853], [-1.256, 5.089, 3.852], [-2.514, -1.452, 3.853], [-3.774, 0.726, 3.853], [-5.032, 2.908, 3.854], [-1.259, 3.636, 4.366], [-3.774, 3.637, 4.367], [-5.032, 1.453, 4.366], [-2.516, 1.453, 4.365], [-3.775, -0.729, 4.366], [-1.256, -0.726, 4.367], [-5.035, -2.91, 4.363], [-2.518, 1.457, 5.903], [-1.258, 3.634, 5.904], [-5.032, 1.453, 5.906], [-1.254, -0.726, 5.907], [-3.776, 3.638, 5.907], [-3.777, -0.728, 5.904], [-5.034, -2.908, 5.904], [-2.513, 4.36, 6.418], [-3.781, -2.183, 6.421], [-1.259, 2.182, 6.417], [-2.517, 0.001, 6.413], [-6.285, 2.177, 6.421], [-5.036, -0.003, 6.418], [-3.774, 2.187, 6.418], [-2.517, 0.003, 7.945], [-6.285, 2.178, 7.963], [-1.26, 2.187, 7.958], [-2.511, 4.362, 7.958], [-3.783, -2.182, 7.963], [-5.036, -0.002, 7.96], [-3.774, 2.19, 7.961], [-3.781, 0.735, 8.456], [-2.519, -1.459, 8.454], [-1.249, 0.729, 8.45], [-2.512, 2.921, 8.489], [-5.048, -1.455, 8.49], [-1.248, 5.078, 8.49], [-5.032, 2.907, 8.488], [-2.523, -1.455, 9.968], [-3.774, 0.737, 9.971], [-1.249, 0.727, 9.964], [-5.031, 2.909, 10.042], [-2.512, 2.919, 10.051], [-5.043, -1.454, 10.053], [-1.249, 5.082, 10.053], [-3.764, -0.706, 10.467], [-1.279, -0.726, 10.462], [-2.502, 1.438, 10.466], [-3.786, 3.653, 10.561], [-5.04, -2.926, 10.559], [-5.013, 1.458, 10.562], [-1.257, 3.632, 10.64], [-1.357, -0.721, 11.817], [-3.724, -0.641, 11.824], [-2.461, 1.369, 11.821], [-5.064, -2.971, 11.969], [-3.811, 3.697, 11.973], [-4.962, 1.46, 11.974], [-1.255, 3.637, 12.131], [-4.341, -1.597, 13.438], [-3.022, 2.349, 13.438], [-1.501, 5.753, 13.439], [-2.522, -0.038, 17.04], [-5.03, 2.861, 17.17], [-1.259, 3.607, 17.176], [-4.706, 0.729, 20.014], [-0.952, 1.447, 19.979], [-3.432, 4.392, 20.018]]}, "structure_relaxed_in_r2scan": {"lattice_angstrom": [[-1.259, 6.541, 0.0], [-5.035, -4.361, 0.0], [-0.961, -1.735, 40.541]], "species": ["La", "La", "La", "La", "La", "La", "O", "O", "O", "O", "O", "O", "O", "C", "C", "C", "C", "C", "C", "C", "C", "C", "C", "C", "C", "C", "C", "C", "C", "C", "C", "C", "C", "C", "C", "C", "C", "C", "C", "C", "C", "C", "C", "C", "C", "C", "C", "C", "C", "C", "C", "C", "C", "C", "C", "C", "C", "C", "C", "C", "C", "C", "C", "C", "C", "C", "C", "C", "C", "C", "C", "C", "C", "C", "C", "C", "C", "C", "C", "C", "C", "C", "C", "C", "C", "C", "C", "C", "C", "C", "C", "C", "C", "C", "C", "C", "C", "C", "C", "C", "C", "C", "C", "C", "C", "C", "C", "C", "C", "C", "C", "C", "C", "C", "C", "C", "C", "C", "C", "C", "C", "C", "C", "C", "C", "C", "C", "C", "C", "C", "C", "C", "C", "C", "C", "C", "C", "C", "C", "C", "C", "C", "C", "C", "C", "C", "C", "C", "C", "C", "C", "C", "C", "C", "C", "C", "C", "C", "C", "C", "C", "C", "C", "C", "C", "C", "C", "O", "O", "O", "O", "O", "O", "O", "La", "La", "La", "La", "La", "La", "La", "La", "La"], "cartesian_positions_angstrom": [[-3.429, 0.541, -17.286], [-2.045, 4.056, -17.282], [-4.531, -3.084, -17.233], [-3.009, -1.543, -13.452], [-2.233, 1.946, -13.454], [-5.722, 1.15, -13.448], [-2.518, 4.361, -12.071], [-3.826, 2.191, -11.995], [-2.504, 0.038, -11.98], [-5.004, -0.062, -11.935], [-0.041, 0.064, -11.882], [-1.184, 2.209, -11.828], [-3.845, -2.232, -11.827], [-2.515, 4.356, -10.62], [-3.797, 2.182, -10.579], [-2.518, 0.011, -10.572], [-5.025, -0.011, -10.546], [-0.01, 0.017, -10.512], [-1.247, 2.189, -10.474], [-3.793, -2.188, -10.474], [-3.777, 0.731, -10.044], [-1.266, 5.085, -10.052], [-2.529, 2.913, -10.047], [-2.511, -1.452, -10.05], [-1.266, 0.73, -10.0], [-5.039, 2.907, -9.996], [-5.036, -1.445, -9.969], [-3.776, 0.726, -8.488], [-1.265, 5.088, -8.491], [-2.511, -1.452, -8.491], [-2.527, 2.914, -8.488], [-1.27, 0.725, -8.471], [-5.038, 2.902, -8.468], [-5.039, -1.446, -8.456], [-5.036, 1.451, -7.97], [-2.525, 1.457, -7.967], [-1.262, -0.727, -7.964], [-3.778, 3.635, -7.968], [-3.773, -0.726, -7.965], [-1.266, 3.642, -7.964], [-5.041, -2.907, -7.956], [-5.038, 1.446, -6.427], [-1.262, -0.732, -6.422], [-3.78, 3.632, -6.425], [-3.776, -0.727, -6.423], [-1.266, 3.633, -6.422], [-2.525, 1.453, -6.423], [-5.04, -2.911, -6.42], [-5.038, -0.003, -5.91], [-3.781, 2.178, -5.911], [-2.519, -0.002, -5.909], [-1.264, 2.178, -5.909], [-3.778, -2.183, -5.91], [-1.26, 6.536, -5.912], [-2.522, 4.358, -5.909], [-5.038, -0.004, -4.367], [-3.78, 2.18, -4.368], [-2.517, 0.0, -4.367], [-1.261, 2.178, -4.367], [-6.296, 2.175, -4.37], [-3.778, -2.181, -4.368], [-2.521, 4.357, -4.369], [-5.036, -1.457, -3.854], [-1.262, 5.084, -3.855], [-3.778, 0.725, -3.857], [-5.039, 2.905, -3.855], [-1.257, 0.724, -3.854], [-2.519, 2.904, -3.855], [-2.518, -1.455, -3.855], [-5.036, -1.454, -2.313], [-1.259, 5.088, -2.313], [-3.777, 0.727, -2.313], [-5.036, 2.907, -2.313], [-1.259, 0.727, -2.313], [-2.518, 2.907, -2.313], [-2.518, -1.454, -2.313], [-3.777, -0.727, -1.799], [-5.036, 1.454, -1.799], [-2.518, 1.454, -1.799], [-3.777, 3.634, -1.799], [-5.036, -2.907, -1.799], [-1.259, 3.634, -1.799], [-1.259, -0.727, -1.799], [-3.777, -0.727, -0.257], [-5.036, 1.454, -0.257], [-2.518, 1.454, -0.257], [-3.777, 3.634, -0.257], [-5.036, -2.907, -0.257], [-1.259, 3.634, -0.257], [-1.259, -0.727, -0.257], [-2.518, 0.0, 0.257], [-3.777, 2.18, 0.257], [-1.259, 2.18, 0.257], [-2.518, 4.361, 0.257], [-3.777, -2.18, 0.257], [-5.036, 0.0, 0.257], [-1.259, 6.541, 0.257], [-2.518, 0.0, 1.799], [-3.777, 2.18, 1.799], [-1.259, 2.18, 1.799], [-2.518, 4.361, 1.799], [-3.777, -2.18, 1.799], [-5.036, 0.0, 1.799], [-1.259, 6.541, 1.799], [-1.259, 0.727, 2.313], [-2.518, 2.907, 2.313], [-5.036, -1.454, 2.313], [-1.259, 5.088, 2.313], [-2.518, -1.454, 2.313], [-3.777, 0.727, 2.313], [-5.036, 2.907, 2.313], [-1.261, 0.726, 3.855], [-2.518, 2.909, 3.855], [-5.035, -1.455, 3.855], [-1.258, 5.088, 3.856], [-2.519, -1.453, 3.855], [-3.775, 0.727, 3.855], [-5.038, 2.909, 3.857], [-1.257, 3.633, 4.364], [-3.777, 3.635, 4.366], [-5.032, 1.454, 4.366], [-2.517, 1.456, 4.367], [-3.777, -0.727, 4.367], [-1.258, -0.728, 4.365], [-5.039, -2.908, 4.369], [-2.519, 1.458, 5.909], [-1.259, 3.635, 5.905], [-5.034, 1.454, 5.909], [-1.256, -0.729, 5.907], [-3.778, 3.636, 5.909], [-3.779, -0.727, 5.91], [-5.037, -2.908, 5.912], [-2.515, 4.359, 6.42], [-3.781, -2.182, 6.422], [-1.26, 2.185, 6.42], [-2.516, 0.0, 6.413], [-6.29, 2.177, 6.422], [-5.038, -0.001, 6.42], [-3.776, 2.186, 6.422], [-2.516, 0.002, 7.948], [-6.287, 2.178, 7.965], [-1.26, 2.184, 7.962], [-2.513, 4.361, 7.962], [-3.78, -2.18, 7.965], [-5.037, -0.005, 7.962], [-3.777, 2.187, 7.966], [-3.78, 0.732, 8.457], [-2.518, -1.457, 8.458], [-1.249, 0.728, 8.458], [-2.514, 2.917, 8.485], [-5.044, -1.457, 8.488], [-1.25, 5.081, 8.485], [-5.034, 2.911, 8.484], [-2.517, -1.455, 9.98], [-3.775, 0.73, 9.979], [-1.252, 0.725, 9.98], [-5.03, 2.907, 10.038], [-2.513, 2.914, 10.047], [-5.043, -1.456, 10.05], [-1.248, 5.08, 10.047], [-3.766, -0.713, 10.479], [-1.27, -0.727, 10.476], [-2.508, 1.44, 10.477], [-3.784, 3.65, 10.556], [-5.039, -2.925, 10.556], [-5.014, 1.457, 10.557], [-1.259, 3.635, 10.627], [-1.336, -0.726, 11.833], [-3.731, -0.661, 11.836], [-2.474, 1.38, 11.834], [-5.063, -2.967, 11.958], [-3.804, 3.688, 11.96], [-4.966, 1.453, 11.96], [-1.254, 3.631, 12.088], [-4.347, -1.62, 13.444], [-3.009, 2.382, 13.44], [-1.464, 5.751, 13.442], [-2.563, 0.217, 17.231], [-5.104, 3.05, 17.3], [-1.167, 3.772, 17.352], [-4.744, 0.846, 20.284], [-0.967, 1.594, 20.278], [-3.51, 4.477, 20.294]]}}], "run_times": ["structure search with the learned potential PET-MAD, 3 runs (155 to 236 atoms): 717 to 1,021 s each on 16 vCPUs (AMD EPYC, Intel Xeon).", "r²SCAN relaxation in our DFT code, 3 runs (155 to 236 atoms): 130 to 423 s each on 16 vCPUs (AMD EPYC, Intel Xeon).", "r²SCAN single point in our DFT code, 3 runs (155 to 236 atoms): 415 to 912 s each on 16 vCPUs (AMD EPYC, Intel Xeon)."]}